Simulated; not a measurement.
{"material": "amorphous Sn₀.₉Zr₀.₁O₂ on AlGaAs₂", "family": "amorphous insulators on silicon, germanium and other cubic channels", "design": {"channel": "AlGaAs2", "host": "Sn", "guest": "Zr", "share": 0.1, "nitrogen": 0}, "what": "one cell of amorphous Sn₀.₉Zr₀.₁O₂", "formula": "Sn33Zr4O74", "method": "Quenched from the melt with the learned potential PET-MAD, which also gave the vibrations, and relaxed with its cell in r²SCAN (our DFT code). The gap with vibrations is from one snapshot, so its difference from the gap at rest is noisy. A gap is at Γ. It passes over one filled level for every 20 anions, and up to as many empty ones that are spread over fewer than ten atoms. The optical permittivity is from r²SCAN in VASP.", "check_against_measurements": {"summary": "This method failed its check, against internal photoemission from one group on 12 channels and photoemission from seven groups on silicon. Between channels, a change in the insulator's conduction edge over the channel's valence edge was 0.68 eV off (root mean square), where 0.5 was allowed and predicting no change gives 0.70. A change of insulator was 0.69 eV off for electrons, against 0.64, and 0.87 for holes, against 0.92. Without silica, both were about twice as far off as predicting no change. Against internal photoemission, the conduction edges of insulators other than silica lay 0.5 eV too low on silicon, on average, and 0.5 eV too high on germanium. Barriers for holes were 0.7 eV too high on average, and Al₂O₃'s and HfO₂'s on silicon 0.9 to 2.3 eV too high. Nine of the alloy channels weren't compared, SiGe among them. The channel's gap, which the barrier for electrons subtracts, is unchecked, as are the density, the permittivity and the bonds.", "properties": {}}, "caveats": ["By our own rule, a cell is partly crystallised if its cations' strongest Bragg peak is over half a perfect crystal's. Glassy ones have 0.15 to 0.4 of it, and some lie between.", "The hybrid's gaps of these glasses can miss those of real films by about 2 eV either way. Silica's is 9.9 eV against a measured 8.9 (Afanas'ev and Stesmans, 2000)."], "quench_ps": 14.7, "partly_crystallised": false, "density_g_cm3": 6.033, "optical_permittivity_zz": 4.097, "gap_ev": {"r2scan": 1.799, "hse06": 2.838, "dielectric_dependent_pbe0": 3.516, "dielectric_dependent_pbe0_with_vibrations": 3.422}, "cations": {"Sn": {"anions_around": 5.606, "median_bond_angstrom": 2.057}, "Zr": {"anions_around": 6.5, "median_bond_angstrom": 2.149}}, "largest_force_left_ev_angstrom": 0.026, "structure_from_learned_potential": {"lattice_angstrom": [[11.479, 0.0, 0.0], [0.0, 11.479, 0.0], [0.0, 0.0, 11.479]], "sites_fractional": [["Sn", 0.9471, 0.613, 0.886], ["O", 0.2062, 0.2089, 0.2374], ["O", 0.1327, 0.1793, 0.4861], ["Sn", 0.7495, 0.4614, 0.0144], ["Sn", 0.2353, 0.0468, 0.4688], ["Zr", 0.1781, 0.9025, 0.7201], ["O", 0.3835, 0.0315, 0.3734], ["Sn", 0.7272, 0.1208, 0.8], ["Sn", 0.1088, 0.7529, 0.0904], ["O", 0.2752, 0.4131, 0.9673], ["Sn", 0.794, 0.0241, 0.0676], ["O", 0.1433, 0.0185, 0.8553], ["O", 0.6154, 0.6785, 0.4919], ["Sn", 0.7136, 0.2725, 0.2203], ["Sn", 0.7225, 0.6682, 0.6499], ["Sn", 0.894, 0.6918, 0.438], ["O", 0.4639, 0.3823, 0.8452], ["O", 0.0321, 0.408, 0.5745], ["Sn", 0.5599, 0.424, 0.7064], ["O", 0.2922, 0.0527, 0.6376], ["O", 0.816, 0.3478, 0.6102], ["O", 0.5999, 0.5431, 0.9839], ["O", 0.5941, 0.9043, 0.3217], ["Sn", 0.1709, 0.31, 0.382], ["O", 0.9443, 0.5418, 0.359], ["O", 0.3719, 0.0566, 0.0965], ["Sn", 0.9434, 0.3712, 0.7343], ["O", 0.1671, 0.9473, 0.3372], ["O", 0.2427, 0.506, 0.7519], ["O", 0.3477, 0.18, 0.8443], ["O", 0.3487, 0.2633, 0.3929], ["O", 0.8163, 0.4239, 0.1748], ["O", 0.4442, 0.5292, 0.6092], ["O", 0.6871, 0.5257, 0.7434], ["Zr", 0.46, 0.4296, 0.0166], ["Sn", 0.8918, 0.4085, 0.4634], ["O", 0.5411, 0.8413, 0.9392], ["O", 0.9894, 0.9292, 0.7033], ["O", 0.6235, 0.2471, 0.7242], ["O", 0.011, 0.5381, 0.7419], ["Sn", 0.2021, 0.3231, 0.1031], ["O", 0.8171, 0.1339, 0.6442], ["O", 0.1923, 0.7297, 0.7435], ["O", 0.8376, 0.7149, 0.7801], ["Zr", 0.1451, 0.5524, 0.6074], ["Sn", 0.1631, 0.7782, 0.4157], ["O", 0.4165, 0.5791, 0.1219], ["O", 0.4603, 0.8774, 0.5765], ["O", 0.6299, 0.3431, 0.0727], ["O", 0.276, 0.6736, 0.5128], ["Sn", 0.3308, 0.5806, 0.2746], ["O", 0.5803, 0.3654, 0.5387], ["O", 0.339, 0.9216, 0.8243], ["Sn", 0.2912, 0.0479, 0.9497], ["O", 0.8876, 0.2289, 0.8328], ["O", 0.7022, 0.0425, 0.4872], ["Sn", 0.8505, 0.9743, 0.5765], ["O", 0.8294, 0.1548, 0.1727], ["O", 0.1032, 0.5899, 0.9764], ["O", 0.7744, 0.6988, 0.3038], ["O", 0.4122, 0.6071, 0.8975], ["O", 0.5677, 0.1889, 0.2635], ["O", 0.0067, 0.7786, 0.9269], ["Sn", 0.6898, 0.2201, 0.5433], ["O", 0.0585, 0.9144, 0.13], ["O", 0.0545, 0.6774, 0.5233], ["O", 0.9445, 0.0209, 0.4384], ["O", 0.4496, 0.4834, 0.3473], ["O", 0.2336, 0.4448, 0.4848], ["Sn", 0.993, 0.9579, 0.2866], ["Sn", 0.9917, 0.4742, 0.2069], ["Sn", 0.4312, 0.1454, 0.69], ["Sn", 0.5362, 0.9885, 0.4556], ["O", 0.3862, 0.311, 0.1286], ["O", 0.8228, 0.57, 0.5394], ["Sn", 0.449, 0.6966, 0.5451], ["Zr", 0.3982, 0.1633, 0.2372], ["O", 0.9979, 0.7954, 0.3486], ["Sn", 0.5045, 0.8753, 0.7752], ["O", 0.5577, 0.7257, 0.7062], ["Sn", 0.4105, 0.3942, 0.4889], ["O", 0.4321, 0.715, 0.3544], ["O", 0.9759, 0.658, 0.1597], ["O", 0.8697, 0.4487, 0.8882], ["Sn", 0.2443, 0.6345, 0.8829], ["O", 0.7619, 0.2993, 0.3925], ["O", 0.204, 0.7007, 0.2595], ["Sn", 0.8117, 0.749, 0.1354], ["O", 0.6843, 0.1071, 0.964], ["O", 0.0383, 0.3729, 0.0778], ["O", 0.1043, 0.2904, 0.7916], ["O", 0.5511, 0.0395, 0.7598], ["O", 0.8087, 0.8039, 0.5494], ["O", 0.0032, 0.3383, 0.335], ["O", 0.5159, 0.144, 0.5373], ["Sn", 0.6031, 0.7357, 0.3226], ["O", 0.1781, 0.8943, 0.5471], ["O", 0.8172, 0.624, 0.0118], ["O", 0.3687, 0.3071, 0.6513], ["Sn", 0.2794, 0.3438, 0.8049], ["Sn", 0.8873, 0.8761, 0.8452], ["Sn", 0.5105, 0.6944, 0.0151], ["O", 0.168, 0.1777, 0.004], ["O", 0.758, 0.9475, 0.7511], ["O", 0.8341, 0.9163, 0.2062], ["O", 0.2588, 0.7644, 0.007], ["O", 0.9215, 0.0308, 0.9412], ["O", 0.6251, 0.7258, 0.1467], ["O", 0.1955, 0.4555, 0.2391], ["O", 0.7836, 0.8601, 0.9962], ["Sn", 0.0361, 0.1556, 0.8921]]}, "structure_after_r2scan": {"lattice_angstrom": [[11.287, -0.075, 0.018], [-0.075, 11.65, 0.061], [0.018, 0.061, 11.442]], "sites_fractional": [["Sn", 0.948, 0.6151, 0.8828], ["O", 0.2003, 0.2106, 0.2407], ["O", 0.1339, 0.1786, 0.4932], ["Sn", 0.7512, 0.4623, 0.0164], ["Sn", 0.2308, 0.0451, 0.47], ["Zr", 0.18, 0.9042, 0.7223], ["O", 0.3824, 0.0367, 0.375], ["Sn", 0.7244, 0.1167, 0.7991], ["Sn", 0.1129, 0.7522, 0.0903], ["O", 0.2736, 0.4103, 0.9667], ["Sn", 0.7911, 0.0205, 0.0671], ["O", 0.1427, 0.0246, 0.8523], ["O", 0.6163, 0.6822, 0.4918], ["Sn", 0.7179, 0.2713, 0.218], ["Sn", 0.722, 0.6691, 0.6509], ["Sn", 0.8923, 0.6901, 0.438], ["O", 0.4654, 0.3849, 0.8451], ["O", 0.032, 0.4071, 0.5758], ["Sn", 0.5635, 0.4211, 0.7038], ["O", 0.2941, 0.0512, 0.6373], ["O", 0.8127, 0.3476, 0.613], ["O", 0.6007, 0.5443, 0.993], ["O", 0.5902, 0.9049, 0.3214], ["Sn", 0.1691, 0.3078, 0.3866], ["O", 0.9414, 0.5423, 0.3589], ["O", 0.3705, 0.0622, 0.0979], ["Sn", 0.9417, 0.3728, 0.7371], ["O", 0.1696, 0.9458, 0.3363], ["O", 0.2434, 0.5065, 0.7502], ["O", 0.3484, 0.1832, 0.8439], ["O", 0.3497, 0.2676, 0.3922], ["O", 0.8156, 0.4246, 0.1778], ["O", 0.4485, 0.5277, 0.6065], ["O", 0.6869, 0.5276, 0.7462], ["Zr", 0.4604, 0.4294, 0.0176], ["Sn", 0.889, 0.4109, 0.4654], ["O", 0.5429, 0.8371, 0.9366], ["O", 0.9905, 0.9295, 0.7024], ["O", 0.6193, 0.2444, 0.7253], ["O", 0.0093, 0.5399, 0.7384], ["Sn", 0.1981, 0.3226, 0.1043], ["O", 0.8179, 0.1321, 0.6436], ["O", 0.2005, 0.7343, 0.7451], ["O", 0.8374, 0.716, 0.7803], ["Zr", 0.1462, 0.5514, 0.6054], ["Sn", 0.1646, 0.7782, 0.4169], ["O", 0.4116, 0.5775, 0.1208], ["O", 0.4607, 0.876, 0.5763], ["O", 0.6314, 0.3401, 0.0688], ["O", 0.2758, 0.6731, 0.5167], ["Sn", 0.3294, 0.5801, 0.2752], ["O", 0.5836, 0.3645, 0.5365], ["O", 0.339, 0.9262, 0.8294], ["Sn", 0.2903, 0.0539, 0.9503], ["O", 0.8828, 0.2297, 0.8346], ["O", 0.704, 0.0402, 0.4857], ["Sn", 0.8505, 0.9732, 0.576], ["O", 0.8294, 0.1534, 0.1668], ["O", 0.1029, 0.5895, 0.9747], ["O", 0.773, 0.6991, 0.303], ["O", 0.4152, 0.6043, 0.8946], ["O", 0.5702, 0.189, 0.2645], ["O", 0.0118, 0.7794, 0.9235], ["Sn", 0.6907, 0.2183, 0.5424], ["O", 0.0617, 0.9103, 0.1279], ["O", 0.0539, 0.6753, 0.5224], ["O", 0.9508, 0.0166, 0.4382], ["O", 0.4532, 0.4855, 0.3434], ["O", 0.2338, 0.4467, 0.4806], ["Sn", 0.9943, 0.954, 0.2847], ["Sn", 0.9958, 0.4762, 0.209], ["Sn", 0.4323, 0.1487, 0.6894], ["Sn", 0.5353, 0.9892, 0.4558], ["O", 0.3843, 0.3128, 0.1313], ["O", 0.8195, 0.5689, 0.5407], ["Sn", 0.4496, 0.6959, 0.5486], ["Zr", 0.3977, 0.1661, 0.2388], ["O", 0.9978, 0.7948, 0.3484], ["Sn", 0.5042, 0.8759, 0.7744], ["O", 0.5552, 0.7262, 0.7074], ["Sn", 0.4133, 0.3972, 0.486], ["O", 0.4295, 0.7132, 0.3555], ["O", 0.9775, 0.6585, 0.1604], ["O", 0.8705, 0.4496, 0.8885], ["Sn", 0.2463, 0.6337, 0.8813], ["O", 0.7632, 0.2969, 0.3922], ["O", 0.2037, 0.7008, 0.2617], ["Sn", 0.8121, 0.7477, 0.1339], ["O", 0.6777, 0.098, 0.9632], ["O", 0.0328, 0.3725, 0.0803], ["O", 0.1034, 0.2918, 0.7915], ["O", 0.5509, 0.0384, 0.7561], ["O", 0.811, 0.8031, 0.55], ["O", 0.0016, 0.3408, 0.3391], ["O", 0.5181, 0.1442, 0.5352], ["Sn", 0.6012, 0.7394, 0.3219], ["O", 0.1813, 0.8913, 0.5481], ["O", 0.8188, 0.6236, 0.0115], ["O", 0.3692, 0.3083, 0.6495], ["Sn", 0.281, 0.346, 0.8036], ["Sn", 0.888, 0.8753, 0.8451], ["Sn", 0.5068, 0.6928, 0.0149], ["O", 0.163, 0.1784, 0.0063], ["O", 0.7565, 0.9452, 0.7503], ["O", 0.833, 0.915, 0.206], ["O", 0.2671, 0.7578, 0.0094], ["O", 0.9194, 0.0304, 0.9391], ["O", 0.6223, 0.7295, 0.1459], ["O", 0.1919, 0.4592, 0.2357], ["O", 0.7847, 0.858, 0.9959], ["Sn", 0.0336, 0.1567, 0.8902]]}, "run_times": ["r²SCAN and HSE06 on the channel's crystal in our DFT code (8 atoms): 41 s on 16 vCPUs (AMD EPYC).", "melt, quench and vibrations of the glass with PET-MAD, 6 runs (111 atoms): 1,731 to 2,697 s each on 4 vCPUs (AMD EPYC).", "r²SCAN relaxation of the glass in our DFT code, 6 runs (111 atoms): 116 to 517 s each on 16 vCPUs (AMD EPYC, Intel Xeon).", "levels of the glass in our DFT code, once with HSE06 and twice with dielectric-dependent PBE0, 6 runs (111 atoms): 345 to 764 s each on 16 vCPUs (AMD EPYC, Intel Xeon).", "melt and quench of the insulator on the channel with PET-MAD, 10 runs (238 atoms): 561 to 1,138 s each on 16 vCPUs (AMD EPYC, Intel Xeon).", "r²SCAN relaxation of the stack in our DFT code, 10 runs (238 atoms): 282 to 430 s each on 16 vCPUs (AMD EPYC, Intel Xeon)."]}